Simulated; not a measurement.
{"material": "amorphous SiO₂/largely crystalline HfO₂ with an oxide layer of 50% In and 50% Sn", "family": "dipole layers between amorphous silica and largely crystalline hafnia", "design": {"dopant": "Sn", "codopant": "In", "share": 50}, "added_cations_1e14_per_cm2": {"In": 3.63, "Sn": 3.63}, "method": "Learned potentials made this structure. NEP89 quenched the two films, and PET-MAD relaxed them, and then, with every mass set to 25 u, melted the middle of the stack at 5000 K, held it at 3200 K for 4.5 ps, cooled it to 1400 K in 9 ps and then to 100 K, and relaxed it. r²SCAN at 500 eV (PAW, Γ point, dipole correction) then relaxed it for up to 12 steps, towards 0.12 eV/Å. Atoms tagged 0 stayed where the potentials put them, and those tagged 2 moved as one body. The undoped stacks' and crystalline oxides' values were calculated beforehand in the DFT code, with the same PAW files. A threshold shift is the vacuum step of a blank, which is the same stack with a layer of HfO₂, less this stack's.", "check_against_measurements": "This method missed its check: for six elements, differences between mean shifts were 0.32 V off, where 0.25 was allowed and predicting no change gives 0.44. That supports a large change's direction, and not its size. The other quantities are unchecked. No measured shift was compared for In. No measured shift was compared for Sn.", "limits": "There is no silicon channel, gate metal or fixed charge, and the layer was put at the interface by hand. The potentials have no explicit long-range electrostatics. PET-MAD's energies favour large dipoles more than r²SCAN's do, so it probably exaggerates differences between layers. The slab's free faces can set its gap. The melt's height is fixed by an assumed volume for each oxide, which the added thickness mostly repeats.", "note": "This is one small glass. Its step scatters from glass to glass by 0.6 to 1.2 V, depending on the layer, so only the mean of many is a prediction. A state's shares are as the DFT code divides it among the atoms, and another division would give other shares.", "zero_of_the_shifts": "The blank only adds HfO₂ to HfO₂, which should shift nothing, yet its vacuum step lies 0.26 ± 0.05 V from that of the stack with no layer, for an unknown cause. So the zero of these shifts is unsure by about that much, and those from the blank were mostly more negative than the measured ones. This layer's mean shift is negative from the blank and positive from the stack with no layer, so the calculation doesn't show which way it moves a threshold.", "threshold_shift_of_all_cells_V": {"mean": -0.106, "standard_error": 0.069, "cells": 125, "mean_from_the_stack_with_no_layer": 0.149}, "r2SCAN": {"vacuum_step_hafnia_less_silica_eV": -1.692, "slab_gap_eV": 2.989, "highest_filled_state_shares": {"O": 0.95, "Si": 0.0, "Hf": 0.04, "Sn": 0.0, "In": 0.01}, "lowest_empty_state_shares": {"O": 0.56, "Si": 0.01, "Hf": 0.05, "Sn": 0.14, "In": 0.24}, "threshold_shift_V": 0.402, "largest_force_left_eV_per_angstrom": 0.313, "dopants": {"In": {"effective_coordination_number": 5.25, "oxygen_bond_angstrom": 2.165, "share_of_its_oxygens_on_Si": 0.05, "share_of_its_oxygens_on_Hf": 0.74}, "Sn": {"effective_coordination_number": 4.96, "oxygen_bond_angstrom": 2.034, "share_of_its_oxygens_on_Si": 0.19, "share_of_its_oxygens_on_Hf": 0.5}}, "Si_O_Si_bridges": 46, "oxygens_on_one_Si": 4, "O_O_bonds": 0}, "structure_from_the_learned_potentials": {"cell_angstrom": [10.5, 10.5, 29.0], "elements": "O O O Si O Si Si Si Si O O O Si O O Si O O Si O Si O O Si O Si O Si O Si O O O O O Si O O Si O Si O O O O O O Si O O O O O O O Si O Si Si Si Si O Si O O O O O Si O O O O Hf O Hf Hf O O O O O O O O O Hf Hf O O O Hf O Hf O O O O Hf O Hf O O O Hf O Hf Hf O O O O Hf Hf Hf O Hf Hf O Hf O O O Hf Hf Hf O O O Hf O Hf O O O O O O O O Hf O O O Sn O O In O O O O Sn Sn O In O Sn In O O In O O O O", "tags": "1010011110010111110000110000100011111101010100100001000111101011010101002212212212222111212111222221221121112122122111121111221212211121211112221111111111111111111111", "positions_angstrom": [[2.857, 5.506, 10.176], [8.64, 5.703, 7.461], [2.239, 9.834, 9.015], [5.654, 4.928, 6.651], [6.681, 10.021, 8.76], [6.015, 0.98, 9.047], [10.328, 6.424, 12.686], [2.391, 6.584, 11.336], [1.696, 4.848, 9.2], [6.353, 4.644, 8.098], [8.553, 8.902, 7.343], [0.594, 2.446, 12.369], [1.719, 0.686, 8.442], [8.115, 8.85, 12.037], [7.09, 6.267, 11.562], [9.572, 9.13, 11.404], [4.604, 0.843, 9.82], [7.93, 1.188, 12.442], [2.967, 1.622, 5.873], [2.766, 3.223, 5.562], [8.082, 9.222, 8.84], [2.188, 3.916, 7.931], [7.493, 7.897, 9.654], [1.402, 2.483, 10.956], [8.873, 7.211, 5.314], [7.969, 4.474, 8.308], [9.904, 9.843, 5.302], [2.728, 4.519, 6.515], [0.952, 3.896, 10.263], [0.227, 0.651, 5.843], [0.451, 7.987, 6.683], [4.494, 1.259, 5.379], [7.21, 3.688, 12.066], [9.33, 9.645, 9.83], [8.351, 4.56, 9.856], [2.769, 8.377, 9.241], [1.141, 1.467, 9.729], [3.069, 2.929, 14.664], [8.563, 2.838, 5.92], [1.334, 10.442, 17.872], [8.208, 5.837, 5.89], [6.949, 1.887, 10.05], [2.876, 1.287, 7.467], [5.376, 1.734, 12.163], [8.455, 3.114, 7.534], [5.592, 3.574, 5.786], [1.364, 5.921, 12.391], [9.53, 8.482, 6.129], [0.432, 0.506, 7.458], [6.58, 5.996, 5.843], [1.726, 0.815, 5.181], [1.802, 7.777, 10.39], [4.114, 5.325, 6.777], [0.811, 6.047, 8.47], [7.326, 1.817, 5.504], [7.116, 7.858, 11.245], [3.702, 10.115, 11.92], [4.121, 1.097, 11.357], [4.273, 8.638, 11.503], [1.43, 6.865, 7.218], [6.877, 2.113, 11.683], [1.761, 5.754, 6.066], [8.0, 4.955, 11.387], [2.954, 2.214, 11.374], [8.563, 4.352, 5.234], [3.547, 7.344, 12.189], [5.712, 1.647, 7.618], [4.241, 8.427, 9.88], [5.797, 2.002, 6.047], [5.8, 8.524, 11.865], [2.737, 7.598, 7.848], [9.898, 2.016, 5.539], [8.227, 3.015, 22.006], [9.701, 10.014, 23.391], [10.067, 6.734, 14.235], [9.703, 3.014, 23.391], [1.864, 8.264, 22.287], [6.438, 8.257, 19.955], [0.497, 4.762, 23.758], [2.977, 6.514, 22.003], [6.893, 3.014, 18.121], [5.698, 6.516, 21.809], [8.556, 1.266, 23.819], [3.304, 4.764, 23.817], [8.225, 6.517, 22.007], [1.331, 6.296, 17.939], [5.559, 3.005, 19.659], [0.151, 6.586, 19.683], [0.496, 8.265, 23.761], [3.81, 6.767, 18.738], [5.696, 10.014, 21.81], [5.512, 10.213, 19.753], [4.035, 0.996, 16.554], [8.202, 4.699, 18.349], [0.45, 3.014, 21.803], [5.745, 1.264, 23.766], [2.979, 3.014, 22.002], [8.556, 8.266, 23.819], [4.45, 3.013, 23.393], [9.279, 9.808, 18.113], [7.114, 1.266, 22.295], [3.303, 1.265, 23.816], [6.881, 4.744, 20.143], [9.409, 3.065, 18.088], [7.115, 4.765, 22.293], [4.13, 2.999, 18.059], [5.452, 6.327, 19.73], [0.152, 9.94, 19.71], [0.448, 10.013, 21.804], [6.495, 6.056, 18.0], [0.448, 6.515, 21.804], [8.557, 4.767, 23.818], [10.391, 6.282, 16.177], [7.112, 8.266, 22.296], [1.866, 4.763, 22.287], [1.626, 1.195, 20.152], [0.256, 3.017, 19.646], [2.915, 1.276, 18.453], [8.816, 0.933, 16.311], [4.448, 10.014, 23.394], [1.538, 8.306, 19.943], [1.618, 4.818, 20.128], [9.589, 4.805, 19.862], [2.898, 4.817, 18.414], [1.865, 1.265, 22.287], [9.701, 6.515, 23.39], [9.242, 6.606, 18.039], [5.745, 4.764, 23.763], [6.589, 10.446, 18.065], [4.448, 6.513, 23.393], [5.7, 3.014, 21.809], [4.466, 2.976, 15.946], [4.314, 4.632, 19.921], [9.467, 8.237, 20.049], [3.303, 8.264, 23.815], [8.65, 5.01, 16.291], [0.496, 1.265, 23.758], [4.318, 1.357, 19.941], [6.638, 8.244, 16.524], [6.868, 1.294, 20.177], [8.23, 1.34, 18.193], [2.976, 10.015, 22.003], [8.225, 10.015, 22.006], [5.744, 8.264, 23.768], [9.697, 1.278, 13.258], [0.994, 4.774, 15.8], [0.611, 8.352, 16.371], [7.894, 8.248, 18.305], [0.537, 0.941, 14.783], [10.379, 10.207, 12.259], [6.265, 2.773, 15.18], [3.906, 9.723, 18.572], [5.446, 6.544, 16.238], [10.436, 10.252, 16.362], [3.976, 8.02, 16.205], [1.065, 3.123, 14.655], [9.598, 1.238, 19.762], [7.669, 4.079, 14.825], [5.13, 9.745, 16.639], [6.358, 5.598, 14.744], [4.13, 5.01, 16.602], [2.468, 8.202, 17.813], [9.339, 5.194, 12.247], [1.695, 2.998, 18.22], [9.312, 3.054, 14.26], [10.166, 7.628, 11.618]]}, "structure_after_r2SCAN": {"cell_angstrom": [10.5, 10.5, 29.0], "elements": "O O O Si O Si Si Si Si O O O Si O O Si O O Si O Si O O Si O Si O Si O Si O O O O O Si O O Si O Si O O O O O O Si O O O O O O O Si O Si Si Si Si O Si O O O O O Si O O O O Hf O Hf Hf O O O O O O O O O Hf Hf O O O Hf O Hf O O O O Hf O Hf O O O Hf O Hf Hf O O O O Hf Hf Hf O Hf Hf O Hf O O O Hf Hf Hf O O O Hf O Hf O O O O O O O O Hf O O O Sn O O In O O O O Sn Sn O In O Sn In O O In O O O O", "tags": "1010011110010111110000110000100011111101010100100001000111101011010101002212212212222111212111222221221121112122122111121111221212211121211112221111111111111111111111", "positions_angstrom": [[2.877, 5.516, 10.128], [8.64, 5.703, 7.461], [2.272, 9.847, 9.011], [5.654, 4.928, 6.651], [6.681, 10.021, 8.76], [6.028, 0.976, 9.036], [10.29, 6.437, 12.53], [2.375, 6.578, 11.275], [1.695, 4.842, 9.189], [6.353, 4.644, 8.098], [8.553, 8.902, 7.343], [0.673, 2.251, 12.294], [1.719, 0.686, 8.442], [8.074, 8.731, 12.057], [6.979, 6.197, 11.41], [9.514, 9.058, 11.397], [4.632, 0.802, 9.819], [8.095, 1.156, 12.38], [2.967, 1.622, 5.873], [2.766, 3.223, 5.562], [8.082, 9.222, 8.84], [2.188, 3.916, 7.931], [7.464, 7.9, 9.632], [1.444, 2.448, 10.908], [8.873, 7.211, 5.314], [7.969, 4.474, 8.308], [9.904, 9.843, 5.302], [2.728, 4.519, 6.515], [0.979, 3.878, 10.261], [0.227, 0.651, 5.843], [0.451, 7.987, 6.683], [4.494, 1.259, 5.379], [7.258, 3.62, 12.028], [9.284, 9.669, 9.866], [8.41, 4.54, 9.842], [2.776, 8.386, 9.229], [1.122, 1.455, 9.7], [3.529, 2.82, 14.171], [8.563, 2.838, 5.92], [1.926, 10.238, 17.371], [8.208, 5.837, 5.89], [6.98, 1.868, 10.03], [2.876, 1.287, 7.467], [5.47, 1.615, 12.161], [8.455, 3.114, 7.534], [5.592, 3.574, 5.786], [1.284, 5.865, 12.222], [9.53, 8.482, 6.129], [0.432, 0.506, 7.458], [6.58, 5.996, 5.843], [1.726, 0.815, 5.181], [1.79, 7.793, 10.364], [4.114, 5.325, 6.777], [0.811, 6.047, 8.47], [7.326, 1.817, 5.504], [7.057, 7.806, 11.208], [3.698, 10.114, 11.934], [4.164, 1.08, 11.349], [4.237, 8.625, 11.522], [1.43, 6.865, 7.218], [6.971, 2.012, 11.668], [1.761, 5.754, 6.066], [7.938, 4.928, 11.325], [3.027, 2.23, 11.275], [8.563, 4.352, 5.234], [3.472, 7.344, 12.193], [5.712, 1.647, 7.618], [4.235, 8.408, 9.9], [5.797, 2.002, 6.047], [5.759, 8.457, 11.898], [2.737, 7.598, 7.848], [9.898, 2.016, 5.539], [8.834, 2.819, 21.44], [10.308, 9.818, 22.824], [10.158, 6.959, 14.027], [10.31, 2.818, 22.825], [2.47, 8.068, 21.721], [7.052, 8.063, 19.385], [1.104, 4.566, 23.192], [3.584, 6.318, 21.437], [7.484, 2.79, 17.582], [6.305, 6.32, 21.243], [9.163, 1.069, 23.253], [3.911, 4.568, 23.251], [8.832, 6.321, 21.441], [1.898, 6.058, 17.437], [6.143, 2.808, 19.111], [0.73, 6.388, 19.147], [1.103, 8.068, 23.195], [4.414, 6.58, 18.192], [6.304, 9.818, 21.244], [6.119, 10.01, 19.177], [4.574, 0.811, 16.016], [8.761, 4.468, 17.77], [1.057, 2.817, 21.237], [6.352, 1.067, 23.2], [3.586, 2.818, 21.436], [9.163, 8.07, 23.253], [5.058, 2.817, 22.827], [9.866, 9.702, 17.514], [7.721, 1.069, 21.728], [3.91, 1.069, 23.25], [7.486, 4.543, 19.589], [9.993, 2.797, 17.436], [7.722, 4.569, 21.727], [4.711, 2.805, 17.548], [6.058, 6.128, 19.176], [0.753, 9.765, 19.16], [1.054, 9.817, 21.238], [7.022, 5.776, 17.439], [1.055, 6.318, 21.238], [9.164, 4.57, 23.252], [10.891, 6.171, 15.726], [7.719, 8.069, 21.73], [2.473, 4.566, 21.721], [2.211, 1.023, 19.594], [0.842, 2.807, 19.058], [3.518, 1.072, 17.906], [9.26, 0.381, 15.418], [5.054, 9.817, 22.828], [2.141, 8.107, 19.398], [2.209, 4.599, 19.594], [10.197, 4.565, 19.241], [3.49, 4.613, 17.906], [2.472, 1.068, 21.721], [10.308, 6.318, 22.824], [9.784, 6.445, 17.58], [6.352, 4.567, 23.197], [7.155, 10.291, 17.467], [5.055, 6.316, 22.827], [6.307, 2.817, 21.243], [4.947, 2.81, 15.415], [4.92, 4.446, 19.39], [10.072, 8.101, 19.467], [3.91, 8.068, 23.249], [9.126, 4.939, 15.807], [1.103, 1.069, 23.192], [4.928, 1.144, 19.393], [7.147, 8.042, 16.06], [7.5, 1.083, 19.581], [8.798, 1.134, 17.624], [3.582, 9.818, 21.437], [8.832, 9.819, 21.44], [6.351, 8.068, 23.202], [9.766, 1.054, 13.463], [1.429, 4.769, 15.034], [1.29, 8.125, 15.906], [8.478, 8.103, 17.713], [1.155, 0.845, 14.497], [10.359, 9.974, 12.39], [6.76, 2.755, 14.734], [4.511, 9.526, 18.02], [5.926, 6.382, 15.751], [11.093, 9.98, 15.814], [4.501, 7.852, 15.653], [1.514, 2.959, 14.16], [10.16, 1.047, 19.193], [8.114, 4.106, 14.282], [5.689, 9.573, 16.025], [6.831, 5.608, 14.2], [4.625, 4.828, 16.091], [3.071, 7.996, 17.299], [9.195, 5.185, 12.357], [2.273, 2.81, 17.633], [9.684, 2.918, 14.185], [10.036, 7.502, 11.352]]}, "run_times": ["melt and quench of 2 cells with the learned potential PET-MAD, 64 runs (166 atoms): 2,500 to 6,075 s each on 4 vCPUs (AMD EPYC, Intel Xeon).", "r²SCAN relaxation, 127 runs (166 atoms): 131 to 1,155 s each on 16 vCPUs (AMD EPYC, Intel Xeon).", "HSE06 single point, 4 runs (166 atoms): 437 to 1,219 s each on 16 vCPUs (AMD EPYC, Intel Xeon)."]}